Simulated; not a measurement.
{"formula": "Nd2Mo2O7", "space_group": "I4_1/a", "property": "electronic permittivity and Born charges", "method": {"name": "HSE06 perturbation theory, with the ions held, on the structure from r²SCAN+U (U = 2.7 eV on Mo), in its magnetic order", "program": "our DFT code", "known_error": "In our tests of HSE06 on 15 magnetic insulators, beside four in which it gave no value or didn't finish, the electronic permittivity was typically 6% from the measured one, and no crystal's mean error was much over 10%, except in two compounds of Eu, whose values were 20 and 51% too high, but no tested crystal had 4f in the core or had a moment on a 4d or 5d metal."}, "notes": ["The indices and the reflectance, at normal incidence, hold well below the gap and above the vibrations, and the polarisability is by Clausius and Mossotti's relation. A single permittivity is a mean over directions, and the single index and the reflectance follow from the mean electronic permittivity. The principal indices are listed lowest first, and the birefringence is their spread.", "Tensors have x along a and y in the plane of a and b, and a Born tensor is that of the atom at its site's listed position, with a row for each direction of the field. An element's sites are numbered in the structure's order.", "The structure's stability wasn't tested in HSE06.", "The remaining notes are on the crystal's structure and ground state.", "Nd is calculated as trivalent, with its 4f electrons held in the core, so their moment and levels are left out. Its PAW file is pslibrary's, regenerated with an added f projector that was set by agreement with VASP.", "The gap in r²SCAN+U may be too narrow, but a U on Mo or W can also open a gap in a crystal that is really a metal.", "r²SCAN+U can choose the wrong magnetic order, or give one to a crystal that really has none.", "With a U, an order of the d orbitals can distort a crystal far more than it really does."], "caution": "Some of these results are doubtful; see the notes after them.", "structure": {"origin_choice": 2, "cell": {"a": 7.445, "c": 10.508}, "sites": [["Nd", "8c", 0, 0, 0], ["Mo", "8d", 0, 0, 0.5], ["O", "4a", 0, 0.25, 0.125], ["O", "8e", 0, 0.25, 0.4189], ["O", "16f", 0.2063, 0.0412, 0.6318]], "relaxed_in": "r²SCAN+U (U = 2.7 eV on Mo)", "starting_structure": "a calculated one from the Materials Project"}, "values": {"electronic_permittivity": 6.03, "refractive_index": 2.45, "principal_refractive_indices": [2.451, 2.451, 2.462], "birefringence": 0.012, "reflectance_below_the_gap": 0.177, "electronic_polarisability_Å3_per_formula_unit": 21.8, "electronic_permittivity_tensor": [[6.01, 0, 0], [0, 6.01, 0], [0, 0, 6.06]], "born_charges_e": [{"site": "Nd", "mean": 4.1, "tensor": [[4.04, 0.05, -0.19], [-0.18, 4.18, 0.14], [0.22, 0.15, 4.08]]}, {"site": "Mo", "mean": 5.5, "tensor": [[5.77, -0.37, -0.94], [-0.3, 5.38, -0.86], [-1.22, -0.66, 5.36]]}, {"site": "O1", "mean": -2.78, "tensor": [[-2.79, -0.04, 0], [0.04, -2.79, 0], [0, 0, -2.77]]}, {"site": "O2", "mean": -2.76, "tensor": [[-1.74, 0.11, 0], [-0.42, -4.44, 0], [0, 0, -2.09]]}, {"site": "O3", "mean": -2.73, "tensor": [[-2.3, -0.58, -0.68], [-0.25, -2.91, -1.05], [-0.49, -1.19, -2.98]]}]}, "ground_state": {"method": "r²SCAN+U", "program": "our DFT code", "energy_above_hull_meV_per_atom": 0, "magnetic_order_without_4f_moments": "ferromagnetic"}, "notes_on_the_results": {"notes": ["Where the gap without exact exchange is narrow or closed, as it is here, HSE06's electronic permittivity can be far off.", "The remaining notes are on the crystal's structure and ground state.", "The crystal's relaxation began in space group Fd-3m with 22 atoms in the primitive cell, and didn't keep that symmetry.", "The gap depends on the magnetic order: on the k-points of the final runs in r²SCAN+U, an order with opposed spins at +15.4 meV per Mo has a gap about 0.3 eV wider than the given order's."]}, "run_times": {"this_property": ["Our DFT code, HSE06 single point (22 atoms, 3×3×3 k-mesh, spin-polarised): 2.8 min on 16 vCPUs (Intel Xeon).", "Our DFT code, HSE06 DFPT permittivity and Born charges with their ground state (22 atoms, 3×3×3 k-mesh, 4×4×4 k-mesh for the field's response in a reduced basis, 2×2×2 k-mesh for the exact exchange in that response, spin-polarised): 62 min on 32 vCPUs (Intel Xeon).", "Together these used 34 vCPU-hours."]}}